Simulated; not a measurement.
{"defect": "a dangling bond on Si, backed by two Si and one Ge (a model of the Pb1 centre)", "passivant": "SH", "place": "1.0 Å into the Si₀.₇₅Ge₀.₂₅ from interface 1, strained Si₀.₇₅Ge₀.₂₅(001) under SiO₂", "stack": "SiO₂ on strained Si₀.₇₅Ge₀.₂₅(001)", "series": ["one dangling bond's passivants (at H109, a dangling bond on Si, backed by two Si and one Ge (a model of the Pb1 centre)) in a stack of SiO₂ on strained Si₀.₇₅Ge₀.₂₅(001), by the passivant", "SH on the dangling bonds in a stack of SiO₂ on strained Si₀.₇₅Ge₀.₂₅(001)"], "model": "The clean cell has 208 atoms and is 10.9 × 10.9 Å in the plane. It repeats 18 Å of Si₀.₇₅Ge₀.₂₅ and 12 Å of amorphous SiO₂, with no vacuum. In the plane the Si₀.₇₅Ge₀.₂₅ has r²SCAN's lattice constant of Si (a = 5.444 Å). The alloy is ordered, but its atoms that bond to the film's anions are all Si, and so are those that bear H. Its band edges are those of a 16-atom cell of another order, which in r²SCAN lay within 0.06 eV (about 10% of the gap) of the mean of six random 64-atom ones. The film is one small, fully bonded network of about 2.2 g/cm³, which stands in for the glass. The channel's atoms with one, two and three bonds to O number 2, 5 and 2 at interface 1, and 2, 5 and 0 at interface 2. The cell has the bonds of a model of SiO₂ on Si(001). That is one of 48 networks that were annealed by switching bonds under a model of springs, with six H atoms on chosen sorts of site. The learned potential PET-MAD relaxed the lowest, and r²SCAN chose among eight for a low energy, a clean gap, a small field in the channel and a usual density. The cell was aged until 47 anneals and pushes with PET-MAD proposed nothing that r²SCAN put 0.01 eV lower. r²SCAN then relaxed its atoms and its period. A real interface has many local structures, and this is only one. The disorder of so small a cell leaves a built-in field of about 0.5 V/nm in the film, in HSE06, which shifts its levels with depth. The alloy's order has two planes of pure Si and two of half Ge in turn, which a trend with depth will follow. The three planes beside interface 2 have no Ge.", "method": "Plane-wave PAW DFT in our DFT code, with waves that fade out about a cutoff of 510 eV and end at 561, the one k-point (¼, ¼, ¼) and 0.01 eV of Gaussian smearing. The meta-GGA r²SCAN and the screened hybrid HSE06 each relaxed all the atoms, at a fixed lattice. The learned potential PET-MAD, which knows no charge, relaxed 12 starts of the bare defect and 50 with the passivant, and proposed their forms. Rough neutral single points, and then the relaxed states' orbitals, suggested which charges could be stable with the Fermi level between about -1.6 and 2.5 eV on HSE06's scale below. No charge past ±4 was tried, nor past ±2 in a cell that differs from the clean one only by an O atom or an added H. r²SCAN relaxed the likeliest forms, and any that were built by rule, with the charge +1, 0 or −1 when bare and 0 with the passivant. In each charge that the passivated one held, it also relaxed any new form among the lowest two that another learned potential found from those forms and 32 or more distortions. For the passivated defect that search had two rounds, whose starts and forms are counted together, repeats included. The second had more and other distortions, and handed up to twice as many forms to r²SCAN. HSE06 relaxed the lowest of them, and further starts. Each charge's lowest state was then solved again with a free spin and a search for lower electronic states. A charge counts only if it stays at the defect, and its periodic images are removed by this study's own solution of Komsa and Pasquarello's model for layered dielectrics. The single points are only of the charges that HSE06 holds. So small a cell can't show a shallow level. A layer's band edges are calculated apart, in the same functional on a k-mesh, and lined up by the potential at its inner atoms. They are the bulk material's, and lack a thin layer's confinement, though a monolayer's are those of the lone sheet. A crystal's have r²SCAN's shift from spin–orbit coupling, which nothing else has, and a glass's lie in the tails of its bands. No energy has vibrations or temperature.", "known_errors": "Against 10 measured activation energies of H₂'s reaction with dangling bonds and of the H's loss, with zero-point terms, HSE06 was 0.35 eV off on average (16% of their size). That missed our marks, but beat predicting no change between like cases. The others' mean misses were: HISS 0.36 eV (17%), r²SCAN 0.39 eV (18%). At the Si and Ge of a channel, its barriers counted from H₂ in the gas were on average 0.33 eV too low (21%), and its energies to free an H atom 0.48 eV too high (18%). Some of the measured barriers count from H₂ dissolved in the oxide, which could move that first error by 0.1 eV (6%) either way. Those are all in Si, SiGe, SiC or SiO₂, and no other material's, passivant's or step's energy was checked. r²SCAN's anharmonic X–H stretches were on average 2.6% from 12 measured ones, some of them on free surfaces. That failed our check, as it did no better between like cases than predicting no change. Against 10 measured levels of dangling bonds at Si and SiC under SiO₂, HSE06 was 0.58 eV off on average (28% of the gap). That failed our check, as it did no better between like cases than predicting no change. On Si its +1/0 levels were on average 0.31 eV too low (28%), and its 0/−1 levels 0.13 eV too high (12%). On SiC those of a C adatom over a second-layer C, which may not be the measured centre, were 2.01 eV too high (62%). Against 46 measured levels of main-group defects in bulk crystals, placed in the middle of such stacks' channels, HSE06 gave a value for 43, and was 0.13 eV off on average (7% of the gap). That missed our marks, but beat predicting no change between like cases. Against 24 measured levels of transition metals placed likewise, HSE06 was 0.18 eV off on average (13% of the gap). That passed our check. Against 9 measured levels in insulators, which are less surely assigned, HSE06 gave a value for 7, and was 0.54 eV off on average (8% of the insulator's calculated gap), mostly too low. That missed our marks, but beat predicting no change between like cases. Against 36 measured valence offsets at insulators, HSE06 was 0.73 eV off on average (36% of their size), mostly too low. That missed our marks, but beat predicting no change between like cases. HSE06's isotropic hyperfine couplings were a median of 22% from 9 measured ones. That missed our marks, but beat predicting no change between like cases. A 4×4 k-mesh moved r²SCAN's formation energies of seven defects by up to 0.03 eV (about 1%) in a stack on Si that is 12 Å wide, and a Si vacancy's by 0.18 eV (about 5%) in one of 11 Å. The search for forms had one round unless the method says two, and it can miss a lower one, above all in a glass. After one round, a harder search put some charge over 0.1 eV lower in r²SCAN in 18 of 70 random defects, by 0.55 eV on average (19% of those formation energies) and up to 1.3. After two, a third round did so in 8 of 50 others, by 0.47 eV on average (23% of those formation energies) and up to 1.0. A state with fewer than two unpaired electrons had our DFT code's light search for lower electronic states, and its standard one lowered none of 180 such states. In 139 defects, VASP's r²SCAN levels on the same structures differed by 0.02 eV on average (0.8% of the first layer's HSE06 gap). In 73 cases drawn at random, a wider search from another seed found a passivated form over 0.1 eV lower in r²SCAN for 21, by up to 3.44 eV (74% of its binding energy). In 69 cases, VASP's r²SCAN binding energy on the same structures differed by 0.03 eV on average (0.5%).", "notes": ["The stack was built round an H atom at this site, so a larger passivant may have less room than one that was there as the insulator grew.", "In each charge the search preferred forms in which the passivant stays as a cap on that atom. One with other bonds can be lower.", "In HSE06 the passivant isn't only a cap, as it also bonds to other atoms: in charge 0, Si125. Such a charge's energies aren't those of one bond.", "Bare: At a level outside the gap of Si₀.₇₅Ge₀.₂₅, one of the two charges would in time give its carrier to those bands. It stays at the defect here, since this thin cell's gap is wider or its own atoms hold it.", "With the passivant: No other charge was run, as no form had an orbital at the defect that could take one in that range. This cell can't show a shallow level.", "With the passivant: The defect may have further levels in its own layer's wider gap, since a charge whose orbital lies in the bands of Si₀.₇₅Ge₀.₂₅ can't be kept on it here.", "With the passivant: In charge 0 it lies 0.4 Å into the amorphous SiO₂ from interface 1, strained Si₀.₇₅Ge₀.₂₅(001) under SiO₂."], "conventions": "Edges, levels and orbitals count from each functional's own valence edge of Si₀.₇₅Ge₀.₂₅, where that layer comes nearest to the bare defect. A built-in field makes that edge vary with depth, which moves any energy that changes the charge. A binding energy is what it takes to remove the passivant, and a reaction energy is negative where passivation gives energy off. A solid element has its r²SCAN structure, a dense k-mesh, and no spin unless it's Cr, Mn, Fe, Co or Ni. An energy at an edge or at mid-gap has the Fermi level there in Si₀.₇₅Ge₀.₂₅, and each defect in its lowest held charge. Atoms keep their numbers in the clean stack, added ones follow those, and z runs across the layers. Each near atom is at its periodic image nearest the defect, so a bond may cross the cell's edge. An IAO charge is an atom's charge in our DFT code's intrinsic atomic orbitals.", "band_edges_eV": {"HSE06": {"Si₀.₇₅Ge₀.₂₅": {"valence": 0.0, "conduction": 0.91}, "amorphous SiO₂": {"valence": -3.74, "conduction": 3.73}}, "HISS": {"Si₀.₇₅Ge₀.₂₅": {"valence": 0.0, "conduction": 1.17}, "amorphous SiO₂": {"valence": -4.27, "conduction": 4.28}}, "TASK": {"Si₀.₇₅Ge₀.₂₅": {"valence": 0.0, "conduction": 0.84}, "amorphous SiO₂": {"valence": -3.57, "conduction": 4.93}}, "r²SCAN": {"Si₀.₇₅Ge₀.₂₅": {"valence": 0.0, "conduction": 0.57}, "amorphous SiO₂": {"valence": -3.14, "conduction": 3.22}}, "G₀W₀ from HSE06, in the bulk crystal, on HSE06's scale, with no like correction to the defect's levels": {"known_error": "G₀W₀'s edges aren't shown to be better than the hybrids'. It has no vertex terms or vibrations, its gap of Si is 1.41 eV, or 26% over the 1.12 measured at room temperature, and a start from r²SCAN made seven crystals' gaps 6 to 15% narrower.", "Si₀.₇₅Ge₀.₂₅": {"valence": -0.55, "conduction": 0.63}}}, "binding_energy_eV": {"against a free SH radical": {"with both in charge 0": {"HSE06": 2.24, "HISS": 2.27, "r²SCAN": 2.32}, "at the valence edge": {"HSE06": 2.24, "HISS": 2.27, "r²SCAN": 2.32}, "at mid-gap": {"HSE06": 2.24, "HISS": 2.27, "r²SCAN": 2.32}, "at the conduction edge": {"HSE06": 2.11, "HISS": 2.2, "r²SCAN": 2.31}}}, "reaction_energy_at_mid-gap_eV": {"exchanging atoms with orthorhombic S₈ and H₂ molecules": {"HSE06": -0.89, "HISS": -1.03, "r²SCAN": -0.88}, "from H₂S, giving off 1/2 H₂": {"HSE06": -0.47, "HISS": -0.53, "r²SCAN": -0.6}}, "effect on the gap of Si₀.₇₅Ge₀.₂₅": {"bare, it has a deep level in the gap; with the passivant, it is neutral across the gap": ["HSE06", "HISS", "r²SCAN"]}, "lowest_held_charges_as_the_Fermi_level_rises_through_that_gap": {"bare": {"HSE06": ["0", "−1"], "HISS": ["0", "−1"], "TASK": ["0", "−1"], "r²SCAN": ["0", "−1"]}, "passivated": {"HSE06": ["0"], "HISS": ["0"], "r²SCAN": ["0"]}}, "charge_transition_levels_eV": {"bare": {"+1/0": {"HSE06": -0.12, "HISS": -0.05, "TASK": -0.42, "r²SCAN": -0.34}, "0/−1": {"HSE06": 0.79, "HISS": 1.11, "TASK": 0.63, "r²SCAN": 0.56}}, "passivated": "No deep level was found."}, "agreement_of_the_functionals": {"spread_of_the_binding_energy_at_mid-gap": "0.08 eV, or 4% of HSE06's binding energy", "all_give_the_reaction_with_the_elements_one_sign": true, "all_give_one_effect_on_the_gap": true}, "bare_at_mid-gap_in_HSE06": [{"charge": "0", "net_spin_moment_mu_B": 1, "atoms": [{"atom": "Si102", "bonds_angstrom": {"Si94": 2.317, "Si97": 2.336, "Ge91": 2.355}, "bond_angles_degrees": [108.2, 108.4, 113.1], "iao_charge": -0.09, "iao_charge_in_the_clean_stack": 0.02}], "largest_move_of_a_host_atom_angstrom": {"within 5 Å": 0.11, "beyond": 0.06}, "hirshfeld_spins": {"Si102": 0.57}, "hyperfine_couplings_MHz": [{"atom": "Si102", "isotope": "Si-29", "isotropic": -332.4, "principal_values": [-475.3, -261.7, -260.3]}, {"atom": "Si81", "isotope": "Si-29", "isotropic": -33.1, "principal_values": [-42.6, -29.4, -27.5]}, {"atom": "Si86", "isotope": "Si-29", "isotropic": -21.9, "principal_values": [-31.5, -17.6, -16.7]}, {"atom": "Si97", "isotope": "Si-29", "isotropic": -15.6, "principal_values": [-22.4, -13.3, -11.1]}], "localised_orbitals": [{"eV": -0.49, "spin": "up", "filling": 1.0, "share_on_the_near_atoms": 0.43, "largest_shares": {"Si102": 0.21, "Ge91": 0.04, "Si81": 0.04, "Si94": 0.03}}, {"eV": 1.13, "spin": "down", "filling": 0.0, "share_on_the_near_atoms": 0.51, "largest_shares": {"Si102": 0.27}}], "included_correction_for_periodic_images_eV": 0.0}], "passivated_in_HSE06": [{"charge": "0", "net_spin_moment_mu_B": 0, "atoms": [{"atom": "S209", "bonds_angstrom": {"H210": 1.346, "Si102": 2.225, "Si125": 2.328}, "bond_angles_degrees": [94.2, 105.1, 112.1], "iao_charge": -0.05}, {"atom": "H210", "bonds_angstrom": {"S209": 1.346}, "iao_charge": 0.13}, {"atom": "Si102", "bonds_angstrom": {"S209": 2.225, "Si94": 2.34, "Si97": 2.362, "Ge91": 2.372}, "bond_angles_degrees": [92.7, 110.3, 110.7, 111.8, 111.9, 117.8], "iao_charge": 0.1, "iao_charge_in_the_clean_stack": 0.02}], "new_bonds_angstrom": {"Si102–S209": 2.22, "Si125–S209": 2.33, "S209–H210": 1.35}, "largest_move_of_a_host_atom_angstrom": {"within 5 Å": 0.51, "beyond": 0.23}, "included_correction_for_periodic_images_eV": 0.0, "near_atoms_angstrom": {"S209": [-0.52, -0.03, 0.66], "H210": [0.69, 0.54, 0.83], "Si102": [-0.17, -0.51, -1.49], "Si97": [1.46, -2.15, -0.96], "Si125": [-2.06, 1.7, 0.92], "O191": [-0.75, 2.75, 0.85], "O197": [1.04, -2.84, 0.43], "Ge91": [0.83, 1.3, -2.65], "O152": [-3.1, 0.39, 0.61], "O177": [1.27, -1.47, 2.6], "O108": [2.93, -1.48, -1.05], "O190": [1.72, 3.1, -0.03], "Si138": [0.71, -2.85, 2.01], "Si94": [-1.93, -1.46, -2.7], "Si99": [2.44, 2.47, -1.34], "Si131": [0.46, 3.77, 0.73], "O173": [-0.88, -2.98, 2.31], "O201": [-2.3, 1.85, 2.55], "O166": [2.34, 0.81, 3.23], "O107": [1.7, -3.3, -2.06], "Si124": [2.42, -0.81, 3.51]}}], "hydrogen's_vibrations_in_r²SCAN": {"charge": "0", "stretches_with_only_that_bond's_atoms_moving_per_cm": [{"bond": "S209–H210", "length_angstrom": 1.349, "with_H": {"harmonic": 2624, "anharmonic_fundamental": 2527}, "with_D": {"harmonic": 1884, "anharmonic_fundamental": 1834}}]}, "higher_forms_with_the_passivant": {"charge 0": {"r²SCAN": [{"eV_higher": 0.05, "net_spin_moment_mu_B": 0, "new_bonds_angstrom": {"Si102–S209": 2.23, "Si125–S209": 2.35, "S209–H210": 1.35}}, {"eV_higher": 0.12, "net_spin_moment_mu_B": 0, "new_bonds_angstrom": {"Si102–S209": 2.17, "S209–H210": 1.35}}]}}, "run_times": ["r²SCAN relaxation in our DFT code, 10 runs (207 to 208 atoms): 37 to 158 s each on 16 vCPUs (AMD EPYC).", "search of the defect's forms with the learned potential PET-MAD, 3 runs (207 to 209 atoms): 140 to 368 s each on 16 vCPUs (AMD EPYC, Intel Xeon).", "r²SCAN single point with a search for lower states in our DFT code, 4 runs (207 to 208 atoms): 97 to 159 s each on 16 vCPUs (AMD EPYC).", "r²SCAN rough single points on the proposed forms in our DFT code, 6 runs (207 to 209 atoms): 13 to 103 s each on 16 vCPUs (AMD EPYC, AMD EPYC 9755, Intel Xeon Platinum 8488C).", "HSE06 relaxation in our DFT code, 4 runs (207 to 208 atoms): 185 to 458 s each on 16 vCPUs (AMD EPYC).", "HSE06 single point with a search for lower states in our DFT code, 2 runs (208 to 209 atoms): 30 to 34 s each on one H100.", "HSE06 single point with a search for lower states in our DFT code, 3 runs (207 atoms): 29 to 36 s each on one H200.", "HISS single point with a search for lower states in our DFT code, 4 runs (207 to 208 atoms): 46 to 76 s each on one H200.", "TASK single point with a search for lower states in our DFT code, 4 runs (207 to 208 atoms): 89 to 155 s each on 16 vCPUs (AMD EPYC).", "r²SCAN relaxation in our DFT code, 5 runs (209 atoms): 11 to 17 s each on one H100.", "relaxations with a learned potential, and not DFT, 2 runs (209 atoms): 5 to 12 s each on one shared H100.", "r²SCAN single point with a search for lower states in our DFT code (209 atoms): 13 s on one H100.", "HSE06 relaxation in our DFT code, 2 runs (209 atoms): 15 to 23 s each on one H100.", "HISS single point with a search for lower states in our DFT code (209 atoms): 49 s on one H100.", "r²SCAN displacements of hydrogen in our DFT code (209 atoms): 258 s on 16 vCPUs (AMD EPYC 9755)."]}